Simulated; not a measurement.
{"formula": "BaGd2PtO5", "space_group": "P4/mbm", "property": "lattice thermal conductivity", "of": {"temperature_K": 600}, "method": {"name": "the phonons' Boltzmann equation with three-phonon, four-phonon and isotope scattering but none by spins, and wave-like tunnelling between branches, on forces from r²SCAN", "program": "The DFT code, phono3py 4.13 and FourPhonon 1.3, with our own scripts for the force constants", "known_error": "In our test of r²SCAN near 300 K on 7 crystals with such strongly damped phonons, it was typically a factor of 1.4 from the measured value, and mostly too low. None of those was a metal or a magnet, or held hydrogen."}, "notes": ["The conductivity is a mean over directions, for the perfect lattice as it is at 0 K, whether or not that survives to this temperature.", "The force constants were fitted to the forces in 66 randomly displaced supercells, with Born charges found by perturbation theory with PBEsol, on the crystal as relaxed in that.", "The forces are those of the antiferromagnetic state that was calculated, at 0 K. Heat that the spins carry is left out, and so is their scattering of phonons. That scattering would lower the lattice's part, above all where the spins are disordered. In our test at 300 K, MnF₂, MnO and MnTe, and NiO and Fe₂O₃ with a U, came out at 0.7 to 1.4 times their measured conductivities, but Cr₂O₃ at 3.4 times.", "The strongest bonds set the cubic forces' share, which says little of a loosely held atom.", "The carriers' medians are weighted by the heat that each mode carries, and that of the free path needn't be the product of the other two. These medians follow whichever modes still carry the heat, so more scattering can raise them.", "Branches are counted from the lowest at each wavevector.", "The phonons' mesh has 441 wavevectors, and a listed mode's share of the heat is that of all its equivalent wavevectors together. The modes nearest Γ also stand for the longer waves that the mesh misses, so their shares, and those of the lowest frequencies, depend on the mesh. The four-phonon rates are sampled at random, so the lifetime and share of a mode that is scattered mostly that way can be far off.", "Tunnelling between branches is in the conductivity, and is left out of the shares of the heat and of the medians.", "The heat capacity and the diffusivity too are the vibrations' alone.", "Wavevectors q are in the reciprocal axes of the conventional cell.", "The values leave out spin–orbit coupling.", "The remaining notes are on the crystal's structure and ground state.", "The gap in r²SCAN is typically 20 to 30% too narrow, by our tests.", "With spin–orbit coupling a gap in r²SCAN is usually too narrow, so it needn't be nearer the real one than the gap without.", "r²SCAN can choose the wrong magnetic order, or give one to a crystal that really has none."], "caution": "Some of these results are doubtful; see the notes after them.", "values": {"conductivity_W_per_m_K": 1.8, "conductivity_by_axis_W_per_m_K": {"a": 1.6, "b": 1.6, "c": 2.2}, "isotopically_pure_conductivity_W_per_m_K": 1.8, "conductivity_in_100_nm_grains_W_per_m_K": 1.7, "conductivity_by_axis_within_one_100_nm_grain_W_per_m_K": {"a": 1.5, "b": 1.5, "c": 2.0}, "frequency_below_which_heat_is_carried_in_100_nm_grains_cm-1": {"50%": 76, "90%": 417}, "percent_of_heat_by_the_lowest_three_branches_in_100_nm_grains": 49, "lattice_thermal_diffusivity_mm2_per_s": 0.66, "isochoric_heat_capacity_MJ_per_m3_K": 2.74, "heat_carriers": {"median_free_path_nm": 3.3, "median_speed_km_per_s": 2.4, "median_lifetime_ps": 1.8, "percent_of_heat_capacity_that_carries_half_the_heat": 2.0}, "frequency_below_which_heat_is_carried_cm-1": {"50%": 65, "90%": 386}, "percent_of_heat_by_frequency_cm-1": {"0 to 100": 62, "100 to 200": 17, "200 to 300": 7, "300 to 400": 5, "400 to 500": 1, "500 to 600": 1, "600 to 700": 7}, "percent_of_heat_by_branch": {"1": 15, "2": 20, "3": 19, "4": 2, "5": 2, "6": 1, "7 to 54": 42}, "modes_that_carry_the_most_heat": [{"branch": 3, "at": "q = (0, 0, 1/9)", "equivalent_wavevectors": 2, "frequency_cm-1": 33, "speed_km_per_s": 5.2, "lifetime_ps": 18, "percent_of_heat": 4.7}, {"branch": 3, "at": "q = (1/7, 0, 1/9)", "equivalent_wavevectors": 8, "frequency_cm-1": 45, "speed_km_per_s": 4.5, "lifetime_ps": 4.9, "percent_of_heat": 3.8}, {"branch": 3, "at": "q = (1/7, 0, 0)", "equivalent_wavevectors": 4, "frequency_cm-1": 34, "speed_km_per_s": 4.6, "lifetime_ps": 6.9, "percent_of_heat": 3.4}, {"branch": 2, "at": "q = (1/7, 0, 1/9)", "equivalent_wavevectors": 8, "frequency_cm-1": 27, "speed_km_per_s": 2.8, "lifetime_ps": 11, "percent_of_heat": 3.1}, {"branch": 2, "at": "q = (1/7, 0, 0)", "equivalent_wavevectors": 4, "frequency_cm-1": 20, "speed_km_per_s": 2.8, "lifetime_ps": 16, "percent_of_heat": 2.8}, {"branch": 3, "at": "q = (1/7, 1/7, 1/9)", "equivalent_wavevectors": 8, "frequency_cm-1": 56, "speed_km_per_s": 4.2, "lifetime_ps": 3.4, "percent_of_heat": 2.1}, {"branch": 2, "at": "q = (1/7, 1/7, 1/9)", "equivalent_wavevectors": 8, "frequency_cm-1": 34, "speed_km_per_s": 2.7, "lifetime_ps": 8.1, "percent_of_heat": 2.0}, {"branch": 1, "at": "q = (1/7, 0, 1/9)", "equivalent_wavevectors": 8, "frequency_cm-1": 25, "speed_km_per_s": 2.5, "lifetime_ps": 7.6, "percent_of_heat": 1.9}], "heat_capacity_weighted_anharmonic_linewidth_percent_of_frequency": 7.1, "cubic_forces_at_classical_thermal_displacements_percent_of_harmonic": 22, "four_phonon_percent_of_heat_carrying_phonons_scattering": 16, "tunnelling_percent_of_conductivity": 33}, "structure": {"cell": {"a": 6.627, "c": 5.905}, "sites": [["Ba", "2a", 0, 0, 0], ["Gd", "4h", 0.1743, 0.6743, 0.5], ["Pt", "2d", 0, 0.5, 0], ["O", "2b", 0, 0, 0.5], ["O", "8k", 0.3598, 0.8598, 0.2574]], "relaxed_in": "r²SCAN", "starting_structure": "a measured one from the Crystallography Open Database"}, "ground_state": {"method": "r²SCAN", "program": "dft", "energy_above_hull_meV_per_atom": 0, "magnetic_order": "antiferromagnetic"}, "notes_on_the_results": {"notes": ["The conductivity would be 15% higher without four-phonon scattering, and unchanged in the relaxation-time approximation.", "Our own correction for the longest sound waves, which phono3py's mesh samples poorly, gives 7% of the conductivity.", "The grains' walls are taken to scatter every phonon. The conductivity in grains includes 0.60 W/(m K) of tunnelling, which was calculated again with the walls' scattering added to the modes' widths. The values by axis within one grain include tunnelling.", "Tunnelling isn't calculated again for the mean values without four-phonon scattering and with one isotope of each element, but is held at 0.60 W/(m K).", "By the fitted force constants, the lowest optical mode at Γ is 70 cm⁻¹, moving the atoms mostly perpendicular to c, with 100% of its kinetic energy on Gd; and the lowest mode of the waves that double the cell, at X, is 58 cm⁻¹, moving the atoms mostly along c, with 39% of its kinetic energy on Gd, 39% on Ba and 15% on Pt. A mode can be low because its atoms are heavy, so these shares needn't show which atom is held most loosely.", "At 600 K its phonons are strongly damped. Heat then also shifts their frequencies, which is left out, and can change the value by a third or more.", "A separate calculation of its harmonic spectrum, by frozen waves, found no imaginary mode at its own wavevectors."]}, "run_times": {"this_property": ["Drawing of randomly displaced supercells: 1 s on 4 vCPUs (AMD EPYC).", "r²SCAN single point, 70 runs (spin-polarised): from 17 s (54 atoms, 4 k-points) to 75 s (90 atoms, 2×2×2 k-mesh) on 16 vCPUs (AMD EPYC), summing to 47 min.", "PBEsol single point, 2 runs (18 atoms, spin-polarised): 17 s (36 k-points) and 29 s (144 k-points) on 4 vCPUs (AMD EPYC).", "PBEsol relaxation (18 atoms, 36 k-points, spin-polarised, 6 steps): 28 s on 4 vCPUs (AMD EPYC).", "PBEsol single point with band energies, 2 runs (18 atoms, 144 k-points, spin-polarised): 18 s (bands at 36 k-points) and 24 s (bands at 65 k-points) on 16 vCPUs (AMD EPYC).", "PBEsol DFPT permittivity and Born charges with their ground state (18 atoms, 54 k-points, further k-points of its own for the field's response, spin-polarised): 80 s on 16 vCPUs (AMD EPYC).", "phono3py and FourPhonon, phonon Boltzmann transport with three-phonon scattering and randomly sampled four-phonon processes, after a fit of force constants to given forces (18 atoms, 441 three-phonon q-points): 2.2 min on 16 vCPUs (AMD EPYC).", "Together these used 14 vCPU-hours."]}}